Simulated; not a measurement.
{"formula": "FePt2", "space_group": "P6_3/mmc", "property": "magnetic ground state among collinear orders", "method": {"name": "r²SCAN", "program": "dft", "known_error": "On metals of V to Ni other than oxides and halides in our tests, it told rightly whether a magnet has a net moment or is an antiferromagnet in 82 of 96, made strong magnets' net moments 14% too large on average, and gave moments to 13 of 22 that have no magnetic order. Its competing phases and elements may have used any of our builds. Put on one zero, their energies agreed within 0.13 meV per atom in nine of ten, but about one magnetic run in fifty ended in another state."}, "notes": ["The moments are spins alone, and a site's is that within a sphere whose radius is about 0.4 of its atom's shortest bond.", "A label such as Pt1 counts that element's sites, in the structure's order.", "The values with spin–orbit coupling rest on a further run, with no atom moved and the spins started along c. All the others leave it out.", "Moments that are too large can reverse the polarisation's sign, as they do in iron.", "r²SCAN puts the magnetic metals Cr, Fe and Co too low in energy beside many of their compounds, so one that has been made can seem unstable, most of all where that element is among its competing phases.", "In our tests r²SCAN made most magnetic metals' net moments too large, a few by over half. A weak moment can be several times too large, and even a large one may not be real."], "caution": "Some of these results are doubtful; see the notes after them.", "values": {"magnetic_order": "ferromagnetic", "kind_of_order_is_decided_in_this_method": true, "net_moment_μB_per_formula_unit": 4.11, "magnetisation_T": 1.09, "site_moments_μB": {"Fe": 3.39, "Pt1": 0.38, "Pt2": 0.42}, "spin_polarisation_at_fermi_level_percent": -53, "with_spin_orbit": {"sizes_of_spin_moments_μB": {"Fe": 3.37, "Pt": 0.39}, "net_spin_moment_μB_per_formula_unit": 4.07}, "without_it_on_the_same_k_points": {"sizes_of_spin_moments_μB": {"Fe": 3.4, "Pt": 0.42}, "net_spin_moment_μB_per_formula_unit": 4.14}, "list_of_orders": [{"order": "parallel spins", "energy_meV_per_magnetic_atom": 0}, {"order": "spins opposed in half of the Fe–Fe pairs at 3.67 Å and none at 4.35 Å", "energy_meV_per_magnetic_atom": 26}, {"order": "spins opposed in half of the Fe–Fe pairs at 3.67 Å and 2/3 at 4.35 Å", "energy_meV_per_magnetic_atom": 44}, {"order": "spins opposed in 1/3 of the Fe–Fe pairs at 3.67 Å and 2/3 at 4.35 Å", "energy_meV_per_magnetic_atom": 63}, {"order": "spins opposed in all of the Fe–Fe pairs at 3.67 Å and none at 4.35 Å", "energy_meV_per_magnetic_atom": 115}]}, "structure": {"cell": {"a": 4.35, "c": 5.357}, "sites": [["Fe", "2c", "1/3", "2/3", 0.25], ["Pt", "2a", 0, 0, 0], ["Pt", "2d", "1/3", "2/3", 0.75]], "relaxed_in": "r²SCAN", "starting_structure": "a calculated one from the Alexandria database"}, "ground_state": {"method": "r²SCAN", "program": "dft", "energy_above_hull_meV_per_atom": 67}, "notes_on_the_results": {"notes": ["By their coarse meshes of k-points, the list's energies can be several meV off.", "The polarisation is averaged over about 0.1 eV, and is negative since it favours the minority spin.", "Another structure of this formula, one from Alexandria in space group I4/mmm, lies 64 meV per atom below the crystal.", "This is the lowest state found from eight collinear starts. The list's distances and energies, per Fe, are from rougher runs with fewer k-points, on the structure relaxed from parallel spins. With the two compared states relaxed and with the full k-points, the best other state lies 22 meV per Fe higher. The list leaves out further states, from +142 up."]}}